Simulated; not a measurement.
{"formula": "GaCl3", "space_group": "C2/m", "property": "band gap", "method": {"name": "HSE06, without phonons or spin–orbit coupling, but for the values that name the coupling", "program": "dft", "known_error": "In our tests on crystals of molecules or rare-gas atoms, HSE06's gap was 2 to 4.6 eV narrower than our G₀W₀'s and 3.8 narrower than one measured band gap, though 0.3 above one edge of absorption."}, "notes": ["Coordinates of k are in the reciprocal axes of the conventional cell."], "values": {"band_gap_eV": 5.61, "gap_type": "direct", "valence_top_at": "Γ", "conduction_bottom_at": "Γ", "least_direct_gap_eV": 5.61, "band_gap_with_spin_orbit_eV": 5.6}, "structure": {"cell": {"a": 11.947, "b": 6.742, "c": 6.959, "beta": 125.78}, "sites": [["Ga", "4i", 0.1599, 0, 0.2322], ["Cl", "4g", 0, 0.2414, 0], ["Cl", "4i", 0.1937, 0, 0.5682], ["Cl", "4i", 0.3231, 0, 0.1965]], "relaxed_in": "r²SCAN+rVV10", "starting_structure": "a measured one from the Crystallography Open Database"}, "ground_state": {"method": "r²SCAN+rVV10", "program": "dft", "energy_above_hull_meV_per_atom": 0, "band_gap_eV": 4.7, "magnetic_order": "none"}, "notes_on_the_results": {"notes": ["The valence bands are as high at a point near k = (0.13, 0, 0.12), to within 0.01 eV.", "The gap with spin–orbit coupling is HSE06's, less the 0.01 eV that the coupling takes from the gap in r²SCAN on this structure."]}, "run_times": {"this_property": ["HSE06 single point with band energies (8 atoms, 3×3×3 k-mesh, bands at 7 k-points): 12 s on 16 vCPUs (AMD EPYC).", "r²SCAN single point, 2 runs (8 atoms): 8 s (48 k-points) and 16 s (192 k-points) on 4 vCPUs (AMD EPYC).", "r²SCAN single point with band energies, 2 runs (8 atoms, 48 k-points): 10 s (bands at 16 k-points) and 15 s (bands at 69 k-points) on 4 vCPUs (AMD EPYC).", "r²SCAN+SOC single point with band energies (8 atoms, 48 k-points, with a search for the band edges over many further k-points): 11 s on 16 vCPUs (AMD EPYC).", "Together these used 9.4 vCPU-minutes.", "Of these, the runs added for a study of the band edges with spin–orbit coupling (methods run: r²SCAN, r²SCAN+SOC) used 6.2 vCPU-minutes.", "A calculation may also rest on runs that weren't added for it."]}}